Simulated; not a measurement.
{"formula": "Sr2UZrO6", "space_group": "P2_1/c", "property": "magnetic ordering temperature, exchange couplings and magnons", "method": {"name": "r²SCAN+U (U = 1 eV on uranium) fit to collinear orders' energies, with a classical Monte Carlo", "program": "The DFT code and UppASD 6.0.2", "known_error": "Our tests had too few crystals with such spins to give its error."}, "notes": ["These values belong to the calculated collinear order, which may well not be the real one, and another order would have others.", "The couplings are from the energies of collinear orders, with the relaxed crystal held. 17 runs were made, in cells of up to 40 atoms. The k-meshes have 16 to 36 points.", "The Curie–Weiss temperature is much rougher than an ordering temperature, and can have the wrong sign where couplings compete.", "With the same couplings, quantum spins S would have mean-field and Curie–Weiss temperatures (S + 1)/S times as large as these classical ones.", "With a U the couplings and magnons may still be too strong. Classical spins order too low, which can hide that in the temperature.", "The remaining notes are on the crystal's structure and ground state.", "The ground state's moments on uranium are the spins alone, without the orbital moments that spin–orbit coupling brings. The real moments on uranium, and their order, may be quite different, or they may vanish.", "In our tests on UO₂, CeO₂ and CeF₃, the gap in r²SCAN+U was about 1 to 3 eV too narrow (against the measured gaps in Chen and Kaltsoyannis, J. Phys. Chem. C 126, 11426, 2022; Lukens et al., Chemical Science, 2023; and Itoh et al., Journal of Luminescence, 2009).", "With spin–orbit coupling a gap in r²SCAN+U is usually too narrow, so it needn't be nearer the real one than the gap without.", "r²SCAN+U can choose the wrong magnetic order, or give one to a crystal that really has none."], "caution": "Some of these results are doubtful; see the notes after them.", "values": {"neel_temperature_K": null}, "structure": {"cell": {"a": 5.93, "b": 6.008, "c": 10.303, "beta": 125.22}, "sites": [["Sr", "4e", 0.2594, 0.0405, 0.7502], ["U", "2a", 0, 0, 0], ["Zr", "2d", 0.5, 0, 0.5], ["O", "4e", 0.1642, 0.0321, 0.2591], ["O", "4e", 0.2636, 0.6992, 0.0487], ["O", "4e", 0.3547, 0.2131, 0.0497]], "relaxed_in": "r²SCAN+U (U = 1 eV on uranium)", "starting_structure": "a calculated one from the Alexandria database"}, "ground_state": {"method": "r²SCAN+U", "program": "dft", "energy_above_hull_meV_per_atom": 27, "magnetic_order": "antiferromagnetic", "kind_of_order_is_decided_in_this_method": false}, "notes_on_the_results": {"notes": ["Because of the f moments of U, none of the figures below is given as a value.", "They are fitted to E = −Σ J e·e over pairs of unit vectors, so a positive J favours parallel spins. There are 6 couplings, out to 8.4 Å, which take in those of longer bonds. The fit has no separate term for one bond within that reach, at 8.44 Å, so its coupling is either missing or taken in by others. The fit misses the energies by 0.00 meV per spin, where those energies span 0.22 meV per spin. The spins are U 2.0 μB, by the orders' net moments. Spin–orbit coupling is left out, and the functional describes the f moments of U badly, so what follows may be far from the truth.", "The chief couplings in meV, each with the first atom's number of such neighbours and how their spins lie: U–U +0.02 (2 at 5.93 Å, parallel), −0.05 (4 at 5.96 Å, opposed), 0.00 (4 at 5.96 Å, opposed), +0.01 (2 at 6.01 Å, parallel), −0.03 (2 at 8.42 Å, parallel), −0.02 (2 at 8.44 Å, parallel).", "All of one atom's couplings add up to: U +0.17 meV. In such a sum each counts as positive where it favours this order. In the model, parallel spins lie 0.19 meV per spin above this order, with the structure held.", "Cooled in UppASD, the model ends in another collinear order, 0.03 meV per spin below this order. That gain is 27.8% of the cooled state's energy. In that state the U–U pairs at 5.96 Å that are opposed in this order have a mean cosine of 0.00, and the U–U pairs at 8.42 Å that are parallel in this order have a mean cosine of −1.00.", "In a classical Monte Carlo (UppASD) the cooled state orders at 0.58 K, against 0.89 K in mean field. That state isn't the collinear order that was calculated. The Curie–Weiss temperature is −0.82 K for these classical spins.", "The remaining notes are on the crystal's structure and ground state.", "The magnetic order is undecided, since the lowest states are too close to rank with confidence.", "The gap depends on the order: in r²SCAN+U and on the same k-points, another state, with a net moment of 2.0 μB per formula unit, has a gap that is 0.12 eV narrower."]}, "run_times": {"this_property": ["r²SCAN+U single point, 16 runs (spin-polarised): from 30 s (20 atoms, 36 k-points) to 95 s (40 atoms, 16 k-points) on 16 vCPUs (Intel Xeon), summing to 17 min.", "r²SCAN+U single point (20 atoms, 36 k-points, spin-polarised): 2.4 min on 4 vCPUs (Intel Xeon).", "UppASD, classical Heisenberg Monte Carlo temperature scan with the model's ground state (2 spins and 16 couplings per cell, supercells of some thousands of spins): 22 s on 16 vCPUs (Intel Xeon).", "Together these used 4.7 vCPU-hours."]}}